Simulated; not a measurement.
{"title": "PH₂C(CH₃)₃(g) → PHC(CH₃)₃* + H*, at neighbouring atoms of two dimers in one row (bare Si and bare Si) on Si(001)-2×1", "sort": "dissociative adsorption", "process": "epitaxy on Si from the vapour, or its doping, pretreatment or contamination", "equation": "PH₂C(CH₃)₃(g) → PHC(CH₃)₃* + H*", "surface": "Si(001)-2×1: rows of dimers, eight to a cell. It is clean. The site is neighbouring atoms of two dimers in one row (Si and Si), which are bare. In the equation, * marks a group on the surface.", "molecules": ["tert-butylphosphine"], "series": [{"series": "dissociative adsorption, as the reaction changes (crystal: Si; face: (001)-2×1; cover of the other sites: none; at neighbouring atoms of two dimers in one row (bare Si and bare Si))", "what_changes": "the reaction", "here": "PH₂C(CH₃)₃(g) → PHC(CH₃)₃* + H*"}, {"series": "dissociative adsorption, as the site changes (reaction: PH₂C(CH₃)₃(g) → PHC(CH₃)₃* + H*; crystal: Si; face: (001)-2×1; cover of the other sites: none)", "what_changes": "the site", "here": "at neighbouring atoms of two dimers in one row (bare Si and bare Si)"}, {"series": "dissociative adsorption, as the crystal changes (reaction: PH₂C(CH₃)₃(g) → PHC(CH₃)₃* + H*; face: (001)-2×1; cover of the other sites: none; site: neighbouring atoms of two dimers in one row)", "what_changes": "the crystal", "here": "Si, at neighbouring atoms of two dimers in one row (bare Si and bare Si)"}, {"series": "dissociative adsorption, as the cover of the other sites changes (reaction: PH₂C(CH₃)₃(g) → PHC(CH₃)₃* + H*; crystal: Si; face: (001)-2×1; at neighbouring atoms of two dimers in one row (bare Si and bare Si))", "what_changes": "the cover of the other sites", "here": "none"}], "method": {"slab": "The slab has 7 atomic layers, and was built at the bulk's r²SCAN+rVV10 lattice constants. Its lowest two layers are held, as is the underside's ending of H. The top's reconstruction and cover were chosen, and weren't tested against others. For this record DFT relaxed all but the 64 held atoms of the slab's 144 (Si₁₁₂H₃₂), in a periodic cell of 15.37 by 15.37 Å at 90° (2.36 nm²) that is 27.5 Å high.", "dft": "Plane-wave PAW DFT in our DFT code, with a cutoff of 510 eV (around which the plane waves fade out), the single k-point (0.25, 0.25), Gaussian smearing of 0.02 eV and a dipole correction. Each gas is one molecule in a box, at the same cutoff. Structures were converged on r²SCAN+rVV10's own forces, to 0.03 eV/Å unless a doubt says otherwise, by our optimiser, in which a learned potential only chooses the next point. Each energy is then a single point with a search for lower electronic states, magnetic ones included. The values in HSE06-D3(BJ), rev-vdW-DF2 and RPBE are such single points on r²SCAN+rVV10's structures, and not those methods' own minima or saddles. RPBE has no dispersion term, so can put a state that dispersion binds, as it does a large adsorbed molecule, far too high.", "search": "Paths were searched with the potential PET-MAD (PET-MAD-S 1.6, learned from r²SCAN without spin), with D3(BJ) added. From 2 choices of reacting atoms it relaxed 112 poses with the bonds half made, tried to climb from 16 of them to saddles, and drove the bonds from 10 other starts, and found 26 paths, repeats included. 4 of the lowest paths were then tried in DFT. The record gives one that runs downhill from the gas if there is one, and otherwise the lowest, preferring those without side reactions. Each saddle has a negative curvature in DFT, and was followed down on both sides. A lower path, or another reaction altogether, may exist. Any barrier between the gas and the path's start wasn't searched for in DFT.", "zero_point_terms": "They are harmonic, from the vibrations of 11 atoms at and around the reacting bonds, with all the others held. Each is for r²SCAN+rVV10's own states, and needn't suit a method whose value is between others. None is given for a value whose free molecule isn't wholly among those atoms.", "warnings": "The optimiser's points go through the program's interface for dynamics, which can warn of a trajectory's energy whenever the search jumps to an unrelated structure. A real change of electronic state at a given structure shows against its single point, and is then listed as a doubt."}, "known_errors": ["This sort of step missed our check against measurements. Against 3 measured activation energies of hydrides' and HCl's sticking on Si(001) and Ge(001), with zero-point terms added and the lowest of our mechanisms for each, r²SCAN+rVV10 was off by 0.33 eV on average (98% of their mean size), and too low in each. On the same structures the error was 0.26 eV (77%) in HSE06-D3(BJ), 0.21 eV (62%) in rev-vdW-DF2, 0.19 eV (57%) in RPBE. An apparent activation energy of sticking is only a rough measure of the saddle's energy from the gas.", "In 94 random steps of this kind, a second search with two to four times the tries found a path more than 0.1 eV lower, or one with no barrier, in 6, where barriers averaged 1.0 eV. Six slower ones hadn't ended, and neither search can find a mechanism that wasn't among its routes.", "On our structures, mostly of non-metals, VASP's single points repeated 133 of r²SCAN+rVV10's barriers to 0.008 eV on average (1% of their mean size), and 159 reaction energies to 0.012 eV (1%). A finer k-mesh moved such values by under 0.01 eV on average (under 1%), and by 0.17 eV at most.", "Energies are electronic ones, extrapolated to no smearing, with no zero-point, thermal or entropy terms and no spin–orbit coupling. They hold for this slab and coverage, and the slab's size wasn't varied for this case."], "doubts": ["Some of these results are doubtful; see the notes after them."], "reacting_bonds": {"site_and_mechanism": "PHC(CH₃)₃ goes to a surface Si atom and H to the other", "bonds_to_form": ["P145–Si15", "H159–Si11"], "bonds_to_break": ["P145–H159"]}, "outcome": "One saddle was found on the path.", "values": [{"quantity": "barrier", "definition": "The energy of the saddle less that of the adsorbed complex. The path itself starts 0.13 eV above the latter, and no barrier between those two was calculated.", "eV": {"r²SCAN+rVV10": 0.67, "HSE06-D3(BJ)": 0.8, "rev-vdW-DF2": 0.62, "RPBE": 0.38}, "agreement": "The slab's 3 methods with dispersion span 0.18 eV, or 27% of r²SCAN+rVV10's value.", "zero_point_term_to_add_eV": {"r²SCAN+rVV10": -0.13}}, {"quantity": "saddle's energy from the gas", "definition": "The energy of the saddle less that of the reactants apart. It's negative where the saddle lies below the gas's level.", "eV": {"r²SCAN+rVV10": -1.28, "HSE06-D3(BJ)": -1.34, "rev-vdW-DF2": -1.12, "RPBE": -0.39}, "agreement": "The slab's 3 methods with dispersion agree on the sign, and span 0.22 eV, or 17% of r²SCAN+rVV10's value. RPBE, without dispersion, has the same sign as r²SCAN+rVV10."}, {"quantity": "reverse barrier", "definition": "The energy of the saddle less that of the path's end.", "eV": {"r²SCAN+rVV10": 1.06, "HSE06-D3(BJ)": 1.05, "rev-vdW-DF2": 0.8, "RPBE": 0.76}, "agreement": "The slab's 3 methods with dispersion span 0.26 eV, or 25% of r²SCAN+rVV10's value.", "zero_point_term_to_add_eV": {"r²SCAN+rVV10": -0.09}}, {"quantity": "adsorption energy", "definition": "The energy of the adsorbed complex less that of the reactants apart. It's negative where the gas binds, before it reacts. Only places near the reacting sites were searched.", "eV": {"r²SCAN+rVV10": -1.95, "HSE06-D3(BJ)": -2.14, "rev-vdW-DF2": -1.74, "RPBE": -0.78}, "agreement": "The slab's 3 methods with dispersion agree on the sign, and span 0.40 eV, or 21% of r²SCAN+rVV10's value. RPBE, without dispersion, has the same sign as r²SCAN+rVV10."}, {"quantity": "reaction energy", "definition": "The energy of the path's end less that of the reactants apart. It's negative where the step releases energy. The product is the minimum in which this path ends, and may not be the lowest.", "eV": {"r²SCAN+rVV10": -2.35, "HSE06-D3(BJ)": -2.39, "rev-vdW-DF2": -1.93, "RPBE": -1.16}, "agreement": "The slab's 3 methods with dispersion agree on the sign, and span 0.46 eV, or 20% of r²SCAN+rVV10's value. RPBE, without dispersion, has the same sign as r²SCAN+rVV10."}, {"quantity": "reaction energy to the lowest product found", "definition": "The same equation's energy, to the lowest product of a separate search over sites and conformers, which a learned potential proposed and DFT relaxed. No path to that product was calculated. This case's series take this value. Its route or site, before it relaxed: PHC(CH₃)₃ goes to a surface Si atom and H to the other. In it Si11 is bonded to P145, Si27, Si23 and Si12; Si15 is bonded to H159, Si27, Si31 and Si16; P145 is bonded to H160, C146 and Si11; H159 is bonded to Si15.", "eV": {"r²SCAN+rVV10": -2.51, "HSE06-D3(BJ)": -2.55, "rev-vdW-DF2": -2.09, "RPBE": -1.16}, "agreement": "The slab's 3 methods with dispersion agree on the sign, and span 0.46 eV, or 18% of r²SCAN+rVV10's value. RPBE, without dispersion, has the same sign as r²SCAN+rVV10."}], "rate_constants": {"about": "log₁₀ of rates in s⁻¹ over one saddle at one site, by harmonic transition-state theory. Each takes its method's energies, and r²SCAN+rVV10's quantum vibrations of the atoms that the zero-point terms cover, with those under 50 cm⁻¹ raised to that. The spread is that of the methods with dispersion. It isn't the whole error, since tunnelling, other paths, anharmonic motion and the other atoms' entropy are left out. None is given where a barrier is too low for the theory, or from a molecule that the method binds by under 3kT. They haven't been checked against measurements, and aren't rates of growth or etching.", "tables": [{"of": "From the adsorbed complex over the saddle. The molecule can desorb instead, so this doesn't rank gases by how readily they react.", "rates": [{"celsius": 400, "log10_per_second": {"r²SCAN+rVV10": 8.7, "HSE06-D3(BJ)": 7.7, "rev-vdW-DF2": 9.1, "RPBE": 10.9}, "spread_in_decades": 1.4}, {"celsius": 600, "log10_per_second": {"r²SCAN+rVV10": 9.7, "HSE06-D3(BJ)": 9.0, "rev-vdW-DF2": 10.0, "RPBE": 11.4}, "spread_in_decades": 1.0}, {"celsius": 800, "log10_per_second": {"r²SCAN+rVV10": 10.4, "HSE06-D3(BJ)": 9.7, "rev-vdW-DF2": 10.6, "RPBE": 11.7}, "spread_in_decades": 0.9}, {"celsius": 1000, "log10_per_second": {"r²SCAN+rVV10": 10.8, "HSE06-D3(BJ)": 10.3, "rev-vdW-DF2": 11.0, "RPBE": 11.9}, "spread_in_decades": 0.7}]}, {"of": "Backwards from the path's end over the saddle.", "rates": [{"celsius": 400, "log10_per_second": {"r²SCAN+rVV10": 5.6, "HSE06-D3(BJ)": 5.7, "rev-vdW-DF2": 7.6, "RPBE": 7.9}, "spread_in_decades": 2.0}, {"celsius": 600, "log10_per_second": {"r²SCAN+rVV10": 7.3, "HSE06-D3(BJ)": 7.4, "rev-vdW-DF2": 8.9, "RPBE": 9.1}, "spread_in_decades": 1.6}, {"celsius": 800, "log10_per_second": {"r²SCAN+rVV10": 8.4, "HSE06-D3(BJ)": 8.5, "rev-vdW-DF2": 9.7, "RPBE": 9.8}, "spread_in_decades": 1.3}, {"celsius": 1000, "log10_per_second": {"r²SCAN+rVV10": 9.2, "HSE06-D3(BJ)": 9.2, "rev-vdW-DF2": 10.2, "RPBE": 10.4}, "spread_in_decades": 1.0}]}]}, "notes": ["HSE06-D3(BJ)'s values are less sure, since the program warned of the surface before the step, the saddle, the path's end and the adsorbed complex (dispersion reference change)."], "states": {"about": "All of these are r²SCAN+rVV10's, unless a key names another method. An atom's number is its place in the cell, and a bonded neighbour is any atom within about 1.3 times the sum of the covalent radii, which at a saddle can be a mere contact. Energies count from the surface before the step, with any arriving gas far away. An imaginary wavenumber is from DFT's curvature along a direction that the optimiser's model gave, so its size is a lower limit. Stiff vibrations are the harmonic ones above 1300 cm⁻¹, of the atoms around the reacting bonds alone. Bader's charges are left out where their basins were doubtful, and on a slab with covalent bonds between like atoms, where their signs can mislead. Löwdin's are on another scale, and are too positive by the electrons that their orbitals miss, as their mean shows. Atoms' moments are Hirshfeld's. A slab's gap and edges are those of the whole thin slab at its k-points, surface states and underside included, so they aren't the material's own. Those points omit Γ, so they can overstate even the slab's gap, and serve only to compare states. Where a molecule has no bound empty level, its LUMO is a state of its box. The dipole is the whole cell's, and is positive where its positive end is on top.", "in_order": [{"state": "the surface before the step", "is": "a minimum", "bonded_neighbours_Å": {"Si11": "Si12 2.34, Si23 2.39, Si27 2.39", "Si15": "Si27 2.33, Si31 2.33, Si16 2.34"}, "loewdin_charges_e": {"Si11": -0.12, "Si15": 0.24, "mean of all atoms": 0.04}, "gap_eV": {"r²SCAN+rVV10": 0.58, "HSE06-D3(BJ)": 0.96}, "band_edges_from_the_vacuum_eV": {"r²SCAN+rVV10": {"highest_filled": -5.34, "lowest_empty": -4.76}, "HSE06-D3(BJ)": {"highest_filled": -5.51, "lowest_empty": -4.55}}, "dipole_e_Å": -0.33}, {"state": "the arriving gas", "is": "a molecule of PC₄H₁₁", "lengths_Å": {"P145–H159": 1.42}, "stiff_vibrations_per_cm": [2367, 2375], "bonded_neighbours_Å": {"P145": "H160 1.42, H159 1.42, C146 1.88", "H159": "P145 1.42"}, "loewdin_charges_e": {"P145": 0.2, "H159": 0.01, "mean of all atoms": 0.03}, "homo_lumo_gap_eV": {"r²SCAN+rVV10": 5.8, "HSE06-D3(BJ)": 6.06}}, {"state": "the adsorbed complex", "is": "a minimum off the path, the lowest that was found with the gas whole, which may lie at another site", "energy_eV": -1.95, "lengths_Å": {"P145–H159": 1.41, "P145–Si11": 2.29, "P145–Si12": 3.43}, "stiff_vibrations_per_cm": [2444, 2461], "bonded_neighbours_Å": {"Si11": "P145 2.29, Si23 2.36, Si27 2.37, Si12 2.43", "Si12": "Si24 2.39, Si28 2.39, Si11 2.43", "P145": "H159 1.41, H160 1.41, C146 1.85, Si11 2.29", "H159": "P145 1.41"}, "loewdin_charges_e": {"Si11": 0.09, "Si12": -0.21, "P145": 0.61, "H159": 0.06, "mean of all atoms": 0.04}, "gap_eV": {"r²SCAN+rVV10": 0.62, "HSE06-D3(BJ)": 0.99}, "dipole_e_Å": 0.51, "other_bonds_since_the_reactants": "Si11–P145 formed"}, {"state": "the path's start", "is": "a minimum", "energy_eV": -1.82, "lengths_Å": {"P145–Si15": 2.29, "H159–Si11": 3.13, "P145–H159": 1.41}}, {"state": "the saddle", "is": "a saddle", "energy_eV": -1.28, "lengths_Å": {"P145–Si15": 2.26, "H159–Si11": 1.8, "P145–H159": 1.78}, "angles_deg": {"H159–P145–Si15": 98, "P145–H159–Si11": 140}, "imaginary_wavenumber_per_cm": 892, "stiff_vibrations_per_cm": [2371], "bonded_neighbours_Å": {"Si11": "H159 1.80, Si12 2.36, Si27 2.38, Si23 2.38", "Si15": "P145 2.26, Si27 2.37, Si31 2.37, Si16 2.44", "P145": "H160 1.42, H159 1.78, C146 1.87, Si15 2.26", "H159": "P145 1.78, Si11 1.80"}, "loewdin_charges_e": {"Si11": -0.07, "Si15": 0.09, "P145": 0.37, "H159": 0.02, "mean of all atoms": 0.04}, "gap_eV": {"r²SCAN+rVV10": 0.54, "HSE06-D3(BJ)": 0.9}, "dipole_e_Å": 0.29}, {"state": "the path's end", "is": "a minimum", "energy_eV": -2.35, "lengths_Å": {"P145–Si15": 2.26, "H159–Si11": 1.49, "P145–H159": 3.31}, "stiff_vibrations_per_cm": [2185, 2326], "bonded_neighbours_Å": {"Si11": "H159 1.49, Si23 2.35, Si27 2.36, Si12 2.39", "Si15": "P145 2.26, Si27 2.36, Si31 2.37, Si16 2.41", "P145": "H160 1.43, C146 1.88, Si15 2.26", "H159": "Si11 1.49"}, "loewdin_charges_e": {"Si11": 0.17, "Si15": 0.12, "P145": 0.14, "H159": -0.03, "mean of all atoms": 0.04}, "moments_muB": {"cell": 0.0, "Si12": 0.56, "Si16": -0.55}, "gap_eV": {"r²SCAN+rVV10": 0.55, "HSE06-D3(BJ)": 0.91}, "dipole_e_Å": 0.01}]}, "structures": {"about": "Positions in Å of the reacting groups and the atoms that hold them, with the vacuum along +z. The slab is periodic in its plane, so two bonded atoms may be printed a cell apart. The minima and saddles are r²SCAN+rVV10's.", "the path's start": "Si11 8.31 7.71 15.21; Si12 10.54 7.70 14.52; Si15 8.51 11.54 14.83; Si16 10.89 11.52 15.35; Si23 7.79 5.88 13.80; Si27 7.83 9.54 13.75; Si31 7.80 13.53 13.78; P145 7.31 11.16 16.75; C146 7.08 12.33 18.16; C147 6.47 11.52 19.32; H148 6.27 12.20 20.15; H149 5.52 11.06 19.04; H150 7.15 10.74 19.67; C151 8.43 12.91 18.55; H152 8.30 13.57 19.41; H153 9.15 12.13 18.82; H154 8.86 13.50 17.74; C155 6.11 13.43 17.72; H156 5.96 14.12 18.55; H157 6.51 14.00 16.88; H158 5.13 13.01 17.44; H159 7.80 9.97 17.32; H160 6.00 10.79 16.40", "the saddle": "Si11 8.33 7.78 15.10; Si12 10.61 7.72 14.52; Si15 8.48 11.48 14.91; Si16 10.89 11.51 15.31; Si23 7.75 5.86 13.82; Si27 7.84 9.59 13.64; Si31 7.80 13.49 13.84; P145 7.47 10.60 16.73; C146 7.33 11.58 18.31; C147 6.58 10.71 19.32; H148 6.47 11.27 20.26; H149 5.58 10.46 18.96; H150 7.11 9.79 19.53; C151 8.74 11.91 18.81; H152 8.67 12.47 19.75; H153 9.32 11.00 19.00; H154 9.29 12.52 18.10; C155 6.55 12.87 18.03; H156 6.43 13.43 18.96; H157 7.08 13.51 17.32; H158 5.56 12.65 17.63; H159 7.91 8.90 16.45; H160 6.12 10.50 16.33", "the path's end": "Si11 8.42 7.70 14.99; Si12 10.81 7.67 14.92; Si15 8.33 11.53 15.03; Si16 10.73 11.52 14.96; Si23 7.79 5.80 13.74; Si27 7.80 9.62 13.76; Si31 7.79 13.51 13.83; P145 7.57 10.85 17.06; C146 7.21 12.33 18.16; C147 6.70 11.75 19.48; H148 6.47 12.56 20.17; H149 5.78 11.18 19.33; H150 7.43 11.09 19.94; C151 8.53 13.07 18.40; H152 8.37 13.88 19.12; H153 9.29 12.40 18.80; H154 8.91 13.53 17.48; C155 6.15 13.27 17.57; H156 5.99 14.11 18.25; H157 6.47 13.67 16.61; H158 5.20 12.75 17.43; H159 7.87 7.63 16.37; H160 6.25 10.61 16.59"}, "notes_on_the_results": {"doubts": ["A further relaxation, which began with an unpaired electron on each lone dangling bond, lowered the lowest product by 0.14 eV in r²SCAN+rVV10, and the values use that form. The way to it wasn't calculated, and any other state with two such bonds may be too high by about as much.", "The program warned of the lowest product in HSE06-D3(BJ) (dispersion reference change).", "A lower electronic state turned up at the path's end, and was relaxed there. The path itself was followed in a higher one."]}, "run_times": ["relaxations with the learned potential PET-MAD and D3(BJ) (144 atoms): 34 s on 8 vCPUs (AMD EPYC).", "r²SCAN+rVV10 relaxation in our DFT code, with the learned potential PET-MAD choosing the steps, 17 runs (144 to 162 atoms): 44 to 494 s each on 16 vCPUs (AMD EPYC, Intel Xeon).", "r²SCAN+rVV10 single point in our DFT code, with a search for lower electronic states, 19 runs (144 to 160 atoms): 110 to 1,345 s each on 16 vCPUs (AMD EPYC, AMD EPYC 9755, Intel Xeon, Intel Xeon 6975P-C, Intel Xeon Platinum 8488C).", "search for the step's paths with the learned potential PET-MAD and D3(BJ) (160 atoms): 2,110 s on 16 vCPUs (AMD EPYC).", "r²SCAN+rVV10 relaxation of a molecule in our DFT code, with the learned potential PET-MAD choosing the steps (16 atoms): 19 s on 8 vCPUs (AMD EPYC).", "r²SCAN+rVV10 single point of a molecule in our DFT code, with a search for lower electronic states (16 atoms): 26 s on 8 vCPUs (AMD EPYC).", "r²SCAN+rVV10 search for saddles and their ends in our DFT code, with the learned potential PET-MAD choosing the steps (160 atoms): 1,994 s on 16 vCPUs (Intel Xeon).", "search for the lowest product with the learned potential PET-MAD and D3(BJ) (160 atoms): 601 s on 16 vCPUs (AMD EPYC).", "rev-vdW-DF2 single point in our DFT code, with a search for lower electronic states, 2 runs (144 to 160 atoms): 59 to 259 s each on 16 vCPUs (AMD EPYC, Intel Xeon 6975P-C).", "RPBE single point in our DFT code, with a search for lower electronic states, 2 runs (144 to 160 atoms): 51 to 213 s each on 16 vCPUs (AMD EPYC, Intel Xeon 6975P-C).", "HSE06-D3(BJ) single point in our DFT code, with a search for lower electronic states (160 atoms): 38 s on one H100.", "rev-vdW-DF2 single point of a molecule in our DFT code, with a search for lower electronic states (16 atoms): 16 s on 8 vCPUs (AMD EPYC).", "RPBE single point of a molecule in our DFT code, with a search for lower electronic states (16 atoms): 11 s on 8 vCPUs (AMD EPYC).", "HSE06-D3(BJ) single point of a molecule in our DFT code, with a search for lower electronic states (16 atoms): 23 s on 8 vCPUs (AMD EPYC).", "HSE06-D3(BJ) single point in our DFT code, with a search for lower electronic states (144 atoms): 22 s on one H200.", "rev-vdW-DF2 single points on 3 structures in our DFT code, with a search for lower electronic states (160 atoms): 559 s on 16 vCPUs (Intel Xeon).", "RPBE single points on 3 structures in our DFT code, with a search for lower electronic states (160 atoms): 381 s on 16 vCPUs (Intel Xeon).", "HSE06-D3(BJ) single points on 3 structures in our DFT code, with a search for lower electronic states (160 atoms): 74 s on one H100.", "r²SCAN+rVV10 force constants by finite differences in our DFT code, 4 runs (144 to 160 atoms): 400 to 8,814 s each on 16 vCPUs (AMD EPYC, Intel Xeon).", "r²SCAN+rVV10 force constants by finite differences in our DFT code (16 atoms): 73 s on 8 vCPUs (AMD EPYC)."]}